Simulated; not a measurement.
{"material": "amorphous In₄₃Sn₂₉Al₂₈ oxide", "family": "amorphous oxide semiconductors", "design": {"base": "In", "second": "Al", "second_percent": 28, "third": "Sn", "third_percent": 29, "fourth": null, "fourth_percent": 0}, "nominal_atomic_percent": {"Al": 10.59, "In": 16.26, "O": 62.19, "Sn": 10.96}, "method": "The learned potential PET-MAD-S 1.6 cooled 6 melts of about 100 atoms (starting temperature 3500 to 4100 K) at 76 to 90 K/ps, with its pressure corrected to DFT's, to 45% of their starting temperature, and then to 300 K in a few ps. r²SCAN+rVV10 then relaxed each glass's atoms and volume at 0 K. Springs kept the hot anions from pairing. So fast a quench leaves more disorder than a real glass has, and the composition may really crystallise or unmix. VASP then calculated the cells in r²SCAN+rVV10 at one k-point, without spin. A cell counts as relaxed if no force is over 0.15 eV/Å. A learned potential proposes how the ions follow a strain or a field, and directions in which it slides are pinned. That can leave one cell's modulus a fifth too high. The moduli are Voigt's averages, an upper bound. Neighbours are counted within 1.32 times the cation's usual distance to its three nearest anions, and their means are over the cations. The mean bond length averages each kind of bond's median. The formation energy is from the elements' crystals and molecules, whose runs had their own cutoff and k-meshes, with no correction. The electrons' responses are plain r²SCAN's. ε∞ is from our DFT code, by perturbation theory on a 3×3×3 mesh, with the cells as VASP had relaxed them. The ions' part of κ is VASP's, with Born charges from a finite field at one k-point. The spectrum is VASP's, of independent electrons on a 3×3×3 mesh, with the empty bands raised by HSE06's shift. Tauc's line is fitted where α is 30,000 to 200,000 per cm, and no gap is given where it ends well below the cells' lowest transitions. The index is at 633 nm, from our DFT code's ε∞, with that spectrum's dispersion.", "check_against_measurements": {"summary": "Against measurements on dense films and bulk glasses of oxides and oxynitrides, this method's mean error, and its root-mean-square error in a change, were: density 1% low and 5% (45 cases); Young's modulus 18% low and 21% (29 cases); index 1% high and 3% (34 cases); dielectric constant κ 3% low and 37% (76 cases); Tauc gap 13% low and 23% (31 cases, and 1 with no value). Over amorphous materials of all sorts, they were 1% high and 2% for 50 bond lengths, and 1% high and 13% for 53 coordination numbers. No formation energy or thermal conductivity was compared. Those cases had ε∞ from VASP's finite field at one k-point, so the index and κ with our DFT code's ε∞ haven't been compared with measurements.", "properties": {"density": {"bar": "met", "least_change_taken_as_resolved": "12%"}, "Young's modulus": {"bar": "missed, with an error in a change of 21% (23% among films), against a bar of 11% and 64% for predicting no change", "least_change_taken_as_resolved": "26%"}, "refractive index": {"bar": "missed, with an error in a change of 4.1% among films, against a bar of 3.5% and 19% for predicting no change", "least_change_taken_as_resolved": "7%"}, "dielectric constant κ": {"bar": "missed, with an error in a change of 37% (45% among films), against a bar of 15% and 90% for predicting no change", "least_change_taken_as_resolved": "57%"}, "mean bond length": {"bar": "missed, with an error in a change of 2.7% among films, against a bar of 2% and 22% for predicting no change", "least_change_taken_as_resolved": "4%"}, "mean coordination number": {"bar": "missed, with an error in a change of 13% (15% among films), against a bar of 10% and 69% for predicting no change", "least_change_taken_as_resolved": "17%"}}}, "density_g_per_cm3": {"mean": 5.937, "standard_error": 0.045, "cells": 6}, "youngs_modulus_gpa": {"mean": 119.168, "standard_error": 2.019, "cells": 6}, "refractive_index": {"mean": 2.036, "standard_error": 0.01, "cells": 4}, "static_dielectric_constant": {"mean": 13.577, "standard_error": 0.613, "cells": 4}, "tauc_gap_ev": {"mean": 2.558, "standard_error": 0.036, "cells": 4}, "mean_coordination": {"mean": 5.404, "standard_error": 0.049, "cells": 6}, "mean_bond_length_angstrom": {"mean": 2.046, "standard_error": 0.004, "cells": 6}, "formation_energy_ev_per_atom": {"mean": -2.146, "standard_error": 0.008, "cells": 6}, "reuss_lower_bound_on_youngs_modulus_gpa": 110.317, "neighbours": {"Al": {"O": {"number": 4.672, "median_distance_angstrom": 1.818}}, "In": {"O": {"number": 5.633, "median_distance_angstrom": 2.156}}, "O": {"Al": {"number": 0.797, "median_distance_angstrom": 1.818}, "In": {"number": 1.472, "median_distance_angstrom": 2.156}, "Sn": {"number": 1.016, "median_distance_angstrom": 2.066}}, "Sn": {"O": {"number": 5.773, "median_distance_angstrom": 2.066}}}, "spectrum": {"note": "Near and below the gap it includes the defect states that so fast a quench leaves.", "photon_energy_ev": [1.6, 2.1, 2.6, 3.1, 3.6, 4.1, 4.6, 5.1, 5.6], "epsilon_2": [0.0, 0.0, 0.026, 0.167, 0.429, 0.71, 1.015, 1.284, 1.483]}, "notes_on_the_results": {"remarks": ["HSE06's highest filled and lowest empty levels at Γ, which may be a defect's, lie 2.38, 2.53, 2.36, 2.45 eV apart in the cells. It puts the six levels on each side of the gap 1.11 eV further apart, on average, than r²SCAN does.", "Tauc's line is fitted to the cells' mean r²SCAN spectrum of independent electrons, raised by that much, where α is 30,000 to 200,000 cm⁻¹. α first reaches 10,000 cm⁻¹ at 3.10 eV and 100,000 cm⁻¹ at 4.55 eV.", "The cells' own indices are 2.032, 2.060, 2.039, 2.012, and those cells' mean density is 5.958 g/cm³."]}, "run_times": ["r²SCAN response to a field in our DFT code, 4 runs (98 to 103 atoms): 26 to 32 s each on one H100."]}